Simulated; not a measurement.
{"property": "core-level binding energies and their shifts (XPS)", "surface": "hydroxylated anatase TiO₂(001), with 4.7 terminal OH per nm²", "species": "acetone (acetone), after a reaction on the surface. It has become C3H7O2 (with OH from the slab, bonded to the surface's Ti). Within the slab 1 Ti–O bond opened.", "structure_from": "r²SCAN+rVV10 in our DFT code relaxed it, after a search with a learned potential. That search was for the whole adsorbate and met this product on the way, so other products may lie lower, and the barrier to it wasn't calculated. In that functional it lies at -0.96 eV from the clean slab and the free adsorbate.", "series": ["Core levels of the products of the adsorption of aldehydes and ketones on hydroxylated anatase TiO₂(001), with 4.7 terminal OH per nm², changing the groups on the carbonyl", "Core levels of the products of the adsorption of acetone on hydroxylated crystalline oxides, changing the oxide"], "slab": "The slab was cut from the bulk crystal, with 4 trilayers, of which the lowest 2 are held. Split water has opened every third row of its Ti–O–Ti bridges, at places that were sought with the learned potential PET-MAD and ranked in r²SCAN+rVV10. Its back has the same ending, which is held too. Here its cell has 18 H, 79 O, 36 Ti and 3 C in all, on 1.28 nm², which makes 0.78 of the added species per nm². The spacing of the opened rows is this cell's, and the slab leaves out the real clean face's reconstruction. One OH in six gives no hydrogen bond.", "definition": "A binding energy is the energy that takes one electron out of that atom's core shell, with the other electrons relaxed and the nuclei held, as in the main line of an X-ray photoelectron spectrum (XPS). It counts from the clean face's vacuum level, with the substrate's own lines held where they are on the clean face, as spectra are aligned in practice. A measured spectrum counts from the sample's Fermi level, and so lies several eV lower, so it's the distances between the lines here, the substrate's included, that compare with one. A shift is this line less the other, so that a positive one is a higher binding energy. Its initial-state part is the change in the depth of the shell's Kohn–Sham level without a hole, and its final-state part is the rest, which is negative where the hole is better screened. Satellites, multiplets and vibrations are left out.", "method": "Plane-wave PAW DFT in VASP 6.6.1, in r²SCAN, HSE06 and PBEsol, all on that one structure, with a cutoff of 450 eV, real-space projectors, Gaussian smearing of 0.05 eV, a shifted 2×2 mesh, and the Coulomb kernel cut off across the vacuum. The PAW files are H, O, Ti_sv and C. Each energy is the difference of two self-consistent total energies, with and without the hole (ΔSCF). The hole is spherical and has no spin, and the rest of the core is frozen. The runs have no spin. The electron leaves the slab. Our own classical correction turns the thin slab, with a hole in every cell, into a thick solid with one hole. It treats the hole as a charge in a layered dielectric (after Komsa and Pasquarello, Phys. Rev. Lett. 110, 095505, 2013), whose permittivity is the slab's own answer to a field in r²SCAN. With a hole the bands' fillings are held, with few or no empty bands, so VASP's warnings of too few bands and of their order are expected. The energy is minimised until a step gains under 3 meV, or for at most 16 steps (twice, if those still gain over 30), in PBEsol from the ground state's orbitals, and then in each other functional from the last one's. That aims at the state which grows out of the ground state, though where the hole pulls an empty level down, electrons can drift into it. HSE06 took one point of that mesh, plus r²SCAN's change from there to the whole mesh. Charges are Bader's, from critic2, and count the hole's own. They're only a rough guide to a shift, since a hole makes its atom's basin swell, and the border between two atoms of one element moves easily. So a species' gain of Bader electrons overstates what the hole draws from the slab, most of all where its atom is bonded to the surface. A bond here is a distance within about 0.4 Å of the sum of two covalent radii.", "scale": "The calculation gives only differences, so each functional is made to match one measured line of each element, which no shift depends on: O 1s at 539.9 eV in H2O gas (as given by Ozaki et al., 2016); C 1s at 290.84 eV in CH4 gas (as given by Wang and Chong, 2025); Ti 2p3/2 at 453.8 eV from the Fermi level in titanium (as given by the X-Ray Data Booklet), with HSE06 made to match r²SCAN on TiCl4 gas instead. ", "known_errors": "Our lab check was on OH, water and small molecules on oxides, half of them on TiO₂. r²SCAN missed 14 measured shifts between two lines of one element in one sample by 0.30 eV on average, or 11% of their mean size (HSE06 by 0.31 eV and PBEsol by 0.29 eV), and by 1.1 at most, and had the right sign in 14 of the 14 of 0.2 eV or more. It missed 4 distances between lines of unlike elements by 0.34 eV on average, or 0.16% (HSE06 by 0.26 eV and PBEsol by 0.53 eV), and by 0.5 at most. That met our own marks. A transition metal's own line in a compound is less sure: r²SCAN missed 6 measured shifts of Ti, Cr, Fe and Co between gases by 0.45 eV on average, or 18% (HSE06 by 0.30 eV). The scale of Ti is set in a metallic crystal, and carries over to other materials less well. On such scales r²SCAN's binding energies of gases were off from measurements by -0.1 to +0.1 eV for Sn, -1.2 to -0.3 eV for Ti, -1.1 to -0.3 eV for Cr, +0.3 to +0.4 eV for Fe and +0.2 to +0.9 eV for Co (at most 0.3%), and no other element was tested. A distance between such a line and another element's has that error too, and shifts between like compounds should be surer. On the molecules by which we chose the PAW files, r²SCAN's shifts differed on average from those of all-electron PySCF, whose whole core relaxes, by 0.03 eV for O (2%; 8 molecules; 0.05 eV in the final-state part alone), 0.05 eV for C (1%; 10 molecules; 0.03 eV in the final-state part alone) and 0.09 eV for Ti (3%; 3 molecules; 0.10 eV in the final-state part alone). In tests on a few insulators and semiconductors, a line moved by 0.03 eV on average and 0.16 at most with the holes twice as far apart, at the same coverage (21 holes, in PBEsol); by 0.03 eV on average and 0.10 at most with a thicker slab (9 holes, in PBEsol); by 0.01 eV on average and 0.08 at most with a finer k-mesh (15 holes, in PBEsol); by 0.03 eV on average and 0.13 at most with a cutoff of 600 eV and exact projectors (9 holes, in r²SCAN). Between our thin slabs of one compound, the distance of the substrate's own lines from each other varies by up to about 0.4 eV (0.7 in SrTiO₃). No shift of a surface species from a free molecule was checked against measurements, and such a one also has the error of the face's vacuum level. The lines are for this coverage, and include the field of the species in the other cells. In three PBEsol tests outside metals, a quarter of the coverage moved a line by 0.14 to 0.37 eV, or 14 to 27% of the species' change to the vacuum level. A line also depends on its structure: bonds 0.02 Å shorter moved one molecule's Hf 4f by 0.22 eV.", "substrate": {"about": "Its own lines are of a hole on one atom near the clean slab's middle, which is only 5 Å under its outermost atoms, moved by their initial-state shifts to the mean of that element's atoms there.", "binding_energy_eV": {"Ti 2p3/2": {"r²SCAN": 463.5, "HSE06": 463.84, "PBEsol": 463.03}, "O 1s": {"r²SCAN": 535.65, "HSE06": 535.76, "PBEsol": 535.69}}, "standard_deviation_of_those_atoms'_levels_in_r²SCAN_eV": {"Ti": 0.06, "O": 0.12}, "electronic_permittivity_in_the_slab's_middle_in_r²SCAN": 5.6, "change_of_the_vacuum_level_from_the_clean_face's_in_r²SCAN_eV": -0.32}, "lines": [{"line": "O 1s", "atom": "O1", "which_is": "O in C3H6O, bonded to C, and to Ti of the surface", "atoms_like_it_with_itself": 1, "bond_lengths_ang": {"C": [1.43], "surface Ti": [1.82]}, "hydrogen_bonds": ["accepted from O, 1.65 Å from the H"], "height_over_the_clean_face's_outermost_heavy_atom_ang": 0.0, "binding_energy_eV": {"r²SCAN": 536.77, "HSE06": 536.79, "PBEsol": 536.86}, "shifts": [{"from": "the substrate's own line", "eV": {"r²SCAN": 1.11, "HSE06": 1.04, "PBEsol": 1.17}, "initial-state_part_in_r²SCAN_eV": 0.3, "final-state_part_in_r²SCAN_eV": 0.81}, {"from": "free acetone's O bonded to C", "eV": {"r²SCAN": -1.01, "HSE06": -1.0, "PBEsol": -1.03}, "initial-state_part_in_r²SCAN_eV": 1.47, "final-state_part_in_r²SCAN_eV": -2.48}], "in_r²SCAN": {"bader_charge_without_and_with_the_hole_e": [-1.15, -0.71], "species'_gain_of_bader_electrons_with_the_hole": 0.42, "correction_for_the_hole's_images_already_included_eV": 2.57}}, {"line": "C 1s", "atom": "C2", "which_is": "C in C3H6O, bonded to O and 2 C, and to O of the surface", "atoms_like_it_with_itself": 1, "bond_lengths_ang": {"O": [1.43], "C": [1.51, 1.52], "surface O": [1.42]}, "height_over_the_clean_face's_outermost_heavy_atom_ang": 1.4, "binding_energy_eV": {"r²SCAN": 293.48, "HSE06": 293.61, "PBEsol": 293.47}, "shifts": [{"from": "free acetone's C bonded to O and 2 C", "eV": {"r²SCAN": -0.23, "HSE06": -0.23, "PBEsol": -0.23}, "initial-state_part_in_r²SCAN_eV": 1.59, "final-state_part_in_r²SCAN_eV": -1.82}], "in_r²SCAN": {"bader_charge_without_and_with_the_hole_e": [0.98, -0.08], "species'_gain_of_bader_electrons_with_the_hole": 0.68, "correction_for_the_hole's_images_already_included_eV": 2.8}}, {"line": "C 1s", "atom": "C3", "which_is": "C in C3H6O, bonded to 3 H and C", "atoms_like_it_with_itself": 2, "bond_lengths_ang": {"H": [1.09, 1.09, 1.09], "C": [1.52]}, "height_over_the_clean_face's_outermost_heavy_atom_ang": 2.3, "binding_energy_eV": {"r²SCAN": 290.13, "HSE06": 290.15, "PBEsol": 290.12}, "shifts": [{"from": "free acetone's C bonded to 3 H and C", "eV": {"r²SCAN": -1.0, "HSE06": -1.02, "PBEsol": -1.01}, "initial-state_part_in_r²SCAN_eV": 0.25, "final-state_part_in_r²SCAN_eV": -1.25}], "in_r²SCAN": {"bader_charge_without_and_with_the_hole_e": [0.0, -1.11], "species'_gain_of_bader_electrons_with_the_hole": 0.21, "range_of_the_like_atoms'_initial-state_shifts_from_this_one_eV": [0.0, 0.09], "correction_for_the_hole's_images_already_included_eV": 2.95}}, {"line": "Ti 2p3/2", "atom": "Ti4", "which_is": "surface Ti bonded to 4 O, and to O of the species", "atoms_like_it_with_itself": 1, "bond_lengths_ang": {"O": [1.77, 1.93, 1.95, 2.04], "species O": [1.82]}, "height_over_the_clean_face's_outermost_heavy_atom_ang": -1.5, "binding_energy_eV": {"r²SCAN": 463.12, "HSE06": 463.37, "PBEsol": 462.71}, "shifts": [{"from": "the substrate's own line", "eV": {"r²SCAN": -0.37, "HSE06": -0.47, "PBEsol": -0.32}, "initial-state_part_in_r²SCAN_eV": -0.59, "final-state_part_in_r²SCAN_eV": 0.22}], "in_r²SCAN": {"bader_charge_without_and_with_the_hole_e": [2.28, 2.07], "correction_for_the_hole's_images_already_included_eV": 2.41}}, {"line": "O 1s", "atom": "O5", "which_is": "surface O bonded to H, and to C of the species", "atoms_like_it_with_itself": 1, "bond_lengths_ang": {"H": [0.97], "species C": [1.42]}, "hydrogen_bonds": ["accepted from O, 1.67 Å from the H", "donated to O, 2.07 Å from the H"], "height_over_the_clean_face's_outermost_heavy_atom_ang": 1.4, "binding_energy_eV": {"r²SCAN": 538.28, "HSE06": 538.28, "PBEsol": 538.31}, "shifts": [{"from": "the substrate's own line", "eV": {"r²SCAN": 2.63, "HSE06": 2.53, "PBEsol": 2.62}, "initial-state_part_in_r²SCAN_eV": 0.57, "final-state_part_in_r²SCAN_eV": 2.06}], "in_r²SCAN": {"bader_charge_without_and_with_the_hole_e": [-1.23, -0.77], "correction_for_the_hole's_images_already_included_eV": 2.76}}], "agreement_of_the_functionals": {"shifts_whose_sign_they_agree_on": 6, "shifts_whose_sign_they_disagree_on": 0, "their_mean_span": "0.07 eV, or 7% of the shifts' mean size"}, "clean_face's_top_atoms'_binding_energies_in_r²SCAN_eV": ["O bonded to H and Ti, 0.1 Å deep: 536.17", "O bonded to H and Ti, 0.1 Å deep: 536.97", "Ti bonded to 5 O, 1.7 Å deep: 463.21", "O bonded to 2 Ti, 0.9 Å deep: 535.73", "O bonded to 3 Ti, 1.9 Å deep: 535.79", "O bonded to 3 Ti, 3.5 Å deep: 535.63"], "structure": {"about": "In Å, with z along the outward normal. The atoms with lines are numbered, and the rest of the species and the slab's nearest atoms follow.", "cell_ang": [[11.325, 0.0, 0.0], [0.0, 11.325, 0.0], [0.0, 0.0, 25.0]], "atoms": ["O1 0.00 0.00 0.00", "C2 0.48 0.04 1.35", "C3 -0.64 -0.48 2.24", "Ti4 0.00 0.97 -1.54", "O5 1.62 -0.80 1.42", "C 0.94 1.43 1.73", "H -0.31 -0.46 3.28", "H -1.52 0.15 2.13", "H -0.90 -1.50 1.96", "H 1.32 1.41 2.75", "H 0.11 2.13 1.66", "H 1.74 1.77 1.06", "H 1.35 -1.70 1.15", "H -0.17 -1.63 -0.20", "H 2.91 -0.30 0.48", "O 0.01 2.64 -0.97", "O -1.85 0.71 -2.00", "O 1.89 0.72 -1.99", "O 0.02 0.47 -3.53", "O 0.02 -2.60 -0.15", "O 3.71 -0.19 -0.10", "O 3.76 2.60 -0.93", "H 4.02 -1.70 -0.14", "Ti -1.87 0.45 -3.95", "Ti 1.90 0.45 -3.95", "O -3.68 -0.10 -0.07", "Ti 0.01 4.31 -1.74", "H -3.76 -1.10 -0.03", "Ti 3.79 0.92 -1.54", "O 4.08 -2.70 -0.17"]}, "run_times": ["the ground state of a slab in VASP, in PBEsol and then r²SCAN, with its answer to a field (136 atoms): 4,707 s on 16 vCPUs (AMD EPYC).", "the ground state of a slab in VASP, in PBEsol and then r²SCAN and then HSE06 (136 atoms): 4,754 s on 16 vCPUs (AMD EPYC).", "a core hole of a slab in VASP, in PBEsol and then r²SCAN, 5 runs (136 atoms): 825 to 1,194 s each on 16 vCPUs (AMD EPYC, Intel Xeon).", "a core hole of a slab in VASP, in PBEsol and then r²SCAN and then HSE06, 5 runs (136 atoms): 2,139 to 3,065 s each on 16 vCPUs (AMD EPYC, Intel Xeon)."]}